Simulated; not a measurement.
{"formula": "GaSb", "space_group": "P6_3mc", "property": "point defect", "of": {"defect": "Sb vacancy"}, "method": {"name": "DD-RSH-CAM supercell at one k-point, with the atoms held where r²SCAN+rVV10 left them after a search in PBEsol, and corrected for its size", "program": "Our DFT code for the hybrid's energies, with VASP 6.6.1 for the search and the defect's orbitals, our DFT code for the band gap and the permittivities, and pydefect 0.10.1 for the correction", "known_error": "Seven anion vacancies' levels were 0.2 eV from measured ones on average. Those checks against measurement, and any on this hybrid's levels in the notes, took its energies from VASP, and weren't repeated with our DFT code's, which are used here."}, "notes": ["The remaining notes are on the crystal's structure and ground state.", "The ground state's two gaps alone don't show whether spin–orbit coupling has inverted the bands.", "With spin–orbit coupling a gap in r²SCAN+rVV10 is usually too narrow, unless the bands are inverted, so it needn't be nearer the real one than the gap without."], "caution": "Some of these results are doubtful; see the notes after them.", "values": {"host_band_gap_eV": 0.76, "stable_charges": [1, -2, -3], "further_charges_may_be_stable": true, "transition_levels": [{"charges": "+1/-2", "above_valence_band_eV": null, "below_conduction_band_eV": null}, {"charges": "-2/-3", "above_valence_band_eV": null, "below_conduction_band_eV": null}]}, "structure": {"cell": {"a": 4.301, "c": 7.094}, "sites": [["Ga", "2b", "1/3", "2/3", 0], ["Sb", "2b", "1/3", "2/3", 0.3737]], "relaxed_in": "r²SCAN+rVV10", "starting_structure": "a calculated one from the Materials Project"}, "ground_state": {"method": "r²SCAN+rVV10", "program": "our DFT code", "energy_above_hull_meV_per_atom": 12, "magnetic_order": "none"}, "notes_on_the_results": {"notes": ["Charges from +3 to −3 were calculated, in a supercell of 48 atoms whose images lie 11.2 Å apart. There, at one mean-value k-point, away from Γ, VASP relaxed 22 defect structures with PBEsol, and then, with r²SCAN+rVV10, the best at each charge that the defect held. A relaxation stops, often at its first step in the second functional, once it is predicted to gain under 4 meV more in the first or 8 meV in the second, and that gain is counted. One that runs out of steps may have up to 50 meV left. The size correction (after Kumagai and Oba) uses a static permittivity of 14.8 to 15.3 by axis. Across a direct gap of only 0.45 eV that permittivity may be too large, and so the correction too small.", "VASP then ran DD-RSH-CAM on five of the defect's structures and on the perfect cell, with the atoms held. Those are the states that were stable in r²SCAN or might become so, and the hybrid hasn't tested any other charge. The valence-band top is the perfect cell's highest level, moved by r²SCAN's step from its k-point to the true top, and the gap of 0.8 eV is DD-RSH-CAM's by our DFT code. These values leave out spin–orbit coupling, which narrows the ground state's gap by 0.23 eV. DD-RSH-CAM's share of exact exchange falls from 100% at short range to 7% at long range, which is the inverse of the crystal's electronic permittivity, and is half way between at 0.4 Å. Our DFT code then ran each of VASP's DD-RSH-CAM supercells again, with its own PAW files, starting from VASP's spins, and sought no other spin. The hybrid's energies and forces, the potentials for its size corrections and the perfect cell's levels are all our DFT code's. VASP's runs give only the shapes and heights of the defect's orbitals, which decide whether a state counts, and the atoms' shares of the spin.", "A carrier is widely spread in the hybrid. In so small a cell its exchange with itself and the size correction then make its level too deep, so that isn't settled. In our tests such acceptors came out 0.15 to 0.35 eV deeper than measured.", "As the Fermi level rises through the gap, the defect's charge goes from +1 to −2, then −3. (+1/−2) isn't settled, and came out 0.15 eV above the valence-band top and 0.61 eV below the conduction-band bottom. It takes more than one electron at once (negative U), and there the charge 0 lies 0.15 eV higher by a hydrogen-like estimate and −1 lies 0.03 eV higher. (−2/−3) isn't settled, and came out 0.40 eV above the valence-band top and 0.36 eV below the conduction-band bottom.", "Counting from the valence-band top, the study from r²SCAN+rVV10's energies, in HSE06's gap of 0.7 eV, has (0/−1) shallow, about 0.022 eV from the valence-band top by a hydrogen-like model; (−1/−2) shallow, about 0.088 eV from the valence-band top by a hydrogen-like model; (−2/−3) shallow, about 0.2 eV from the valence-band top by a hydrogen-like model.", "At a charge of +1, its 4 nearest Ga (at first 2.64 Å away) move by up to 0.5 Å outwards and 0.7 Å inwards. At a charge of −2, with one unpaired electron, one Ga atom nearby moves 2.7 Å, into the empty site, and then has 3 Ga at 2.47 Å. At a charge of −3, one Ga atom nearby moves 2.8 Å, into the empty site, and then has 3 Ga at 2.45 Å.", "At a charge of −2 a carrier has a wide orbital, which in so small a cell gains up to 0.12 eV too much by exchange with itself, so it may be bound that much less.", "At a charge of −2 and −3 it has in effect become Ga on Sb's site beside a vacancy of Ga. No barrier to that change was calculated, so a plain vacancy may persist, with other levels. Only the nearest neighbours are listed, so longer bonds may be left out.", "A charge of 0 came out stable in r²SCAN, and here its energy is only an estimate, so the level that skips it may be false.", "The remaining notes are on the crystal's structure and ground state.", "The crystal lies 12 meV per atom above another structure of this formula, one from the Materials Project in space group F-43m.", "In r²SCAN+rVV10, a gap as narrow as this crystal's is often half the real one, or less."]}, "run_times": {"this_property": ["Our DFT code, r²SCAN DFPT permittivity and Born charges with their ground state (4 atoms, 486 k-points, 1,568-point k-mesh for the density and further k-points of its own for the field's response): 4.0 min on 4 vCPUs (AMD EPYC).", "Our DFT code, RPA@r²SCAN dielectric matrix at one q-point with its ground state (4 atoms, 2×2×2 k-mesh, 1,020 empty bands, 150 eV screening cutoff): 13 s on 16 vCPUs (AMD EPYC).", "Our DFT code, DD-RSH-CAM single point (4 atoms, 196 k-points): 30 s on 16 vCPUs (AMD EPYC).", "Our DFT code, DD-RSH-CAM's screened stand-in single point with band energies (4 atoms, 196 k-points, bands at 3 k-points): 44 s on 16 vCPUs (AMD EPYC).", "Our DFT code, r²SCAN single point, 2 runs (4 atoms): 6 s (108 k-points) and 9 s (486 k-points) on 4 vCPUs.", "Our DFT code, r²SCAN single point with band energies, 2 runs (4 atoms, 245 k-points): 7 s (bands at 15 k-points) and 12 s (bands at 112 k-points) on 4 vCPUs (Intel Xeon).", "Our DFT code, HSE06 single point with band energies (4 atoms, 196 k-points, bands at 2 k-points): 27 s on 16 vCPUs (AMD EPYC).", "Our DFT code, r²SCAN single point with band energies (4 atoms, 196 k-points, bands at 4 k-points): 6 s on 4 vCPUs (AMD EPYC).", "Our DFT code, r²SCAN DFPT Γ-point phonons, permittivity and Born charges with their ground state (4 atoms, 486 k-points, 1,568-point k-mesh for the density and further k-points of its own for the field's response): 68 s on 16 vCPUs (AMD EPYC).", "pydefect, finite-size charge corrections, 32 runs: 2 to 4 s each on 4 vCPUs, summing to 90 s.", "Our DFT code, DD-RSH-CAM single point of a supercell, 6 runs (1 k-point): from 98 s (47 atoms) to 6.2 min (47 atoms, spin-polarised) on 4 vCPUs (Intel Xeon), summing to 18 min.", "Its runs, timed or not, include those on the perfect crystal, and the semilocal search for the defect's structures."]}}